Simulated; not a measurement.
{"series": "dissociative adsorption, as the site changes (reaction: Ge₂H₆(g) → GeH₃* + GeH₃*; crystal: Si; face: (001)-2×1 with rebonded SB steps; cover of the other sites: H)", "what_changes": "the site", "about": "These values are gathered from the members' own records, and the series may have further members that aren't given here. A pair of members is compared in the methods that have both. The methods disagree on it if two put it in opposite orders, each by more than any stated margin, and it's otherwise too close to tell if one is within that margin. Signs are counted likewise. A percentage is null where the mean size is within the margin. Agreement between methods doesn't show that they're right.", "quantities": [{"quantity": "the barrier from the lowest earlier minimum on the surface to the saddle, in eV", "methods_and_checks": [{"for": ["at the two atoms of the upper terrace's last dimer (bare Si and bare Si)"], "about": "Plane-wave PAW DFT on slabs in the DFT code, with no zero-point terms. A learned potential proposed the structures, r²SCAN+rVV10 converged them, and any other method is a single point on those. This sort of step missed our check against measurements. Against 3 measured activation energies of hydrides' and HCl's sticking on Si(001) and Ge(001), with zero-point terms added and the lowest of our mechanisms for each, r²SCAN+rVV10 was off by 0.33 eV on average (98% of their mean size), and too low in each. On the same structures the error was 0.26 eV (77%) in HSE06-D3(BJ), 0.21 eV (62%) in rev-vdW-DF2, 0.19 eV (57%) in RPBE. An apparent activation energy of sticking is only a rough measure of the saddle's energy from the gas. RPBE has no dispersion term, so can put a state that dispersion binds, as it does a large adsorbed molecule, far too high. The methods' agreement is therefore also counted without it. A value “on a cluster” is a hybrid's on the slab, corrected to the named method on a cluster that is cut from it, and so isn't independent of that hybrid's."}, {"for": ["at two neighbouring rebonded atoms at a step's foot (bare Si and bare Si)"], "about": "Plane-wave PAW DFT on slabs in the DFT code, with no zero-point terms. A learned potential proposed the structures, r²SCAN+rVV10 converged them, and any other method is a single point on those. This sort of step missed our check against measurements. Against 3 measured activation energies of hydrides' and HCl's sticking on Si(001) and Ge(001), with zero-point terms added and the lowest of our mechanisms for each, r²SCAN+rVV10 was off by 0.33 eV on average (98% of their mean size), and too low in each. On the same structures the error was 0.26 eV (77%) in HSE06-D3(BJ), 0.21 eV (62%) in rev-vdW-DF2, 0.19 eV (57%) in RPBE. An apparent activation energy of sticking is only a rough measure of the saddle's energy from the gas. RPBE has no dispersion term, so can put a state that dispersion binds, as it does a large adsorbed molecule, far too high. The methods' agreement is therefore also counted without it."}], "members": [{"member": "at the two atoms of the upper terrace's last dimer (bare Si and bare Si)", "note": "Its own record lists a doubt.", "r²SCAN+rVV10": 0.51, "HSE06-D3(BJ)": 0.56, "rev-vdW-DF2": 0.47, "RPBE": 0.49, "ωB97M-V on a cluster": 0.76}, {"member": "at two neighbouring rebonded atoms at a step's foot (bare Si and bare Si)", "note": "Its own record lists a doubt.", "r²SCAN+rVV10": 0.41, "HSE06-D3(BJ)": 0.39, "rev-vdW-DF2": 0.4, "RPBE": 0.53}], "agreement": {"margin": 0.03, "all methods but RPBE and ωB97M-V on a cluster": {"on_each_member's_sign": {"agree": 2, "disagree": 0}, "on_each_pair's_order": {"agree": 1, "disagree": 0}}, "all methods": {"on_each_member's_sign": {"agree": 2, "disagree": 0}, "on_each_pair's_order": {"agree": 0, "disagree": 1}}, "HSE06-D3(BJ) against r²SCAN+rVV10": {"on_each_member's_sign": {"agree": 2, "disagree": 0}, "on_each_pair's_order": {"agree": 1, "disagree": 0}, "mean_difference": 0.015, "mean_absolute_difference_as_percent_of_the_mean_size": 7.6, "mean_absolute_difference_in_changes_between_members_as_percent_of_their_mean_size": 70.0}, "rev-vdW-DF2 against r²SCAN+rVV10": {"on_each_member's_sign": {"agree": 2, "disagree": 0}, "on_each_pair's_order": {"agree": 1, "disagree": 0}, "mean_difference": -0.025, "mean_absolute_difference_as_percent_of_the_mean_size": 5.4, "mean_absolute_difference_in_changes_between_members_as_percent_of_their_mean_size": 30.0}, "RPBE against r²SCAN+rVV10": {"on_each_member's_sign": {"agree": 2, "disagree": 0}, "on_each_pair's_order": {"agree": 0, "disagree": 1}, "mean_difference": 0.05, "mean_absolute_difference_as_percent_of_the_mean_size": 15.2, "mean_absolute_difference_in_changes_between_members_as_percent_of_their_mean_size": 140.0}}}, {"quantity": "the largest rise on the whole way from the reactants to the products, any desorption included, in eV", "methods_and_checks": [{"for": ["at the two atoms of the upper terrace's last dimer (bare Si and bare Si)"], "about": "Plane-wave PAW DFT on slabs in the DFT code, with no zero-point terms. A learned potential proposed the structures, r²SCAN+rVV10 converged them, and any other method is a single point on those. This sort of step missed our check against measurements. Against 3 measured activation energies of hydrides' and HCl's sticking on Si(001) and Ge(001), with zero-point terms added and the lowest of our mechanisms for each, r²SCAN+rVV10 was off by 0.33 eV on average (98% of their mean size), and too low in each. On the same structures the error was 0.26 eV (77%) in HSE06-D3(BJ), 0.21 eV (62%) in rev-vdW-DF2, 0.19 eV (57%) in RPBE. An apparent activation energy of sticking is only a rough measure of the saddle's energy from the gas. RPBE has no dispersion term, so can put a state that dispersion binds, as it does a large adsorbed molecule, far too high. The methods' agreement is therefore also counted without it. A value “on a cluster” is a hybrid's on the slab, corrected to the named method on a cluster that is cut from it, and so isn't independent of that hybrid's."}, {"for": ["at two neighbouring rebonded atoms at a step's foot (bare Si and bare Si)"], "about": "Plane-wave PAW DFT on slabs in the DFT code, with no zero-point terms. A learned potential proposed the structures, r²SCAN+rVV10 converged them, and any other method is a single point on those. This sort of step missed our check against measurements. Against 3 measured activation energies of hydrides' and HCl's sticking on Si(001) and Ge(001), with zero-point terms added and the lowest of our mechanisms for each, r²SCAN+rVV10 was off by 0.33 eV on average (98% of their mean size), and too low in each. On the same structures the error was 0.26 eV (77%) in HSE06-D3(BJ), 0.21 eV (62%) in rev-vdW-DF2, 0.19 eV (57%) in RPBE. An apparent activation energy of sticking is only a rough measure of the saddle's energy from the gas. RPBE has no dispersion term, so can put a state that dispersion binds, as it does a large adsorbed molecule, far too high. The methods' agreement is therefore also counted without it."}], "members": [{"member": "at the two atoms of the upper terrace's last dimer (bare Si and bare Si)", "note": "Its own record lists a doubt.", "r²SCAN+rVV10": 0.51, "HSE06-D3(BJ)": 0.56, "rev-vdW-DF2": 0.47, "RPBE": 0.59, "ωB97M-V on a cluster": 0.76}, {"member": "at two neighbouring rebonded atoms at a step's foot (bare Si and bare Si)", "note": "Its own record lists a doubt.", "r²SCAN+rVV10": 0.41, "HSE06-D3(BJ)": 0.39, "rev-vdW-DF2": 0.4, "RPBE": 0.61}], "agreement": {"margin": 0.03, "all methods but RPBE and ωB97M-V on a cluster": {"on_each_member's_sign": {"agree": 2, "disagree": 0}, "on_each_pair's_order": {"agree": 1, "disagree": 0}}, "all methods": {"on_each_member's_sign": {"agree": 2, "disagree": 0}, "on_each_pair's_order": {"agree": 0, "disagree": 0, "too_close_to_tell": 1}}, "HSE06-D3(BJ) against r²SCAN+rVV10": {"on_each_member's_sign": {"agree": 2, "disagree": 0}, "on_each_pair's_order": {"agree": 1, "disagree": 0}, "mean_difference": 0.015, "mean_absolute_difference_as_percent_of_the_mean_size": 7.6, "mean_absolute_difference_in_changes_between_members_as_percent_of_their_mean_size": 70.0}, "rev-vdW-DF2 against r²SCAN+rVV10": {"on_each_member's_sign": {"agree": 2, "disagree": 0}, "on_each_pair's_order": {"agree": 1, "disagree": 0}, "mean_difference": -0.025, "mean_absolute_difference_as_percent_of_the_mean_size": 5.4, "mean_absolute_difference_in_changes_between_members_as_percent_of_their_mean_size": 30.0}, "RPBE against r²SCAN+rVV10": {"on_each_member's_sign": {"agree": 2, "disagree": 0}, "on_each_pair's_order": {"agree": 0, "disagree": 0, "too_close_to_tell": 1}, "mean_difference": 0.14, "mean_absolute_difference_as_percent_of_the_mean_size": 30.4, "mean_absolute_difference_in_changes_between_members_as_percent_of_their_mean_size": 120.0}}}, {"quantity": "the saddle's energy from the gas, in eV", "methods_and_checks": [{"for": ["at the two atoms of the upper terrace's last dimer (bare Si and bare Si)"], "about": "Plane-wave PAW DFT on slabs in the DFT code, with no zero-point terms. A learned potential proposed the structures, r²SCAN+rVV10 converged them, and any other method is a single point on those. This sort of step missed our check against measurements. Against 3 measured activation energies of hydrides' and HCl's sticking on Si(001) and Ge(001), with zero-point terms added and the lowest of our mechanisms for each, r²SCAN+rVV10 was off by 0.33 eV on average (98% of their mean size), and too low in each. On the same structures the error was 0.26 eV (77%) in HSE06-D3(BJ), 0.21 eV (62%) in rev-vdW-DF2, 0.19 eV (57%) in RPBE. An apparent activation energy of sticking is only a rough measure of the saddle's energy from the gas. RPBE has no dispersion term, so can put a state that dispersion binds, as it does a large adsorbed molecule, far too high. The methods' agreement is therefore also counted without it. A value “on a cluster” is a hybrid's on the slab, corrected to the named method on a cluster that is cut from it, and so isn't independent of that hybrid's."}, {"for": ["at two neighbouring rebonded atoms at a step's foot (bare Si and bare Si)"], "about": "Plane-wave PAW DFT on slabs in the DFT code, with no zero-point terms. A learned potential proposed the structures, r²SCAN+rVV10 converged them, and any other method is a single point on those. This sort of step missed our check against measurements. Against 3 measured activation energies of hydrides' and HCl's sticking on Si(001) and Ge(001), with zero-point terms added and the lowest of our mechanisms for each, r²SCAN+rVV10 was off by 0.33 eV on average (98% of their mean size), and too low in each. On the same structures the error was 0.26 eV (77%) in HSE06-D3(BJ), 0.21 eV (62%) in rev-vdW-DF2, 0.19 eV (57%) in RPBE. An apparent activation energy of sticking is only a rough measure of the saddle's energy from the gas. RPBE has no dispersion term, so can put a state that dispersion binds, as it does a large adsorbed molecule, far too high. The methods' agreement is therefore also counted without it."}], "members": [{"member": "at the two atoms of the upper terrace's last dimer (bare Si and bare Si)", "note": "Its own record lists a doubt.", "r²SCAN+rVV10": 0.14, "HSE06-D3(BJ)": 0.03, "rev-vdW-DF2": 0.07, "RPBE": 0.59, "ωB97M-V on a cluster": 0.27}, {"member": "at two neighbouring rebonded atoms at a step's foot (bare Si and bare Si)", "note": "Its own record lists a doubt.", "r²SCAN+rVV10": -0.01, "HSE06-D3(BJ)": -0.24, "rev-vdW-DF2": -0.24, "RPBE": 0.61}], "agreement": {"margin": 0.03, "all methods but RPBE and ωB97M-V on a cluster": {"on_each_member's_sign": {"agree": 0, "disagree": 0, "too_close_to_tell": 2}, "on_each_pair's_order": {"agree": 1, "disagree": 0}}, "all methods": {"on_each_member's_sign": {"agree": 0, "disagree": 1, "too_close_to_tell": 1}, "on_each_pair's_order": {"agree": 0, "disagree": 0, "too_close_to_tell": 1}}, "HSE06-D3(BJ) against r²SCAN+rVV10": {"on_each_member's_sign": {"agree": 0, "disagree": 0, "too_close_to_tell": 2}, "on_each_pair's_order": {"agree": 1, "disagree": 0}, "mean_difference": -0.17, "mean_absolute_difference_as_percent_of_the_mean_size": 226.7, "mean_absolute_difference_in_changes_between_members_as_percent_of_their_mean_size": 80.0}, "rev-vdW-DF2 against r²SCAN+rVV10": {"on_each_member's_sign": {"agree": 1, "disagree": 0, "too_close_to_tell": 1}, "on_each_pair's_order": {"agree": 1, "disagree": 0}, "mean_difference": -0.15, "mean_absolute_difference_as_percent_of_the_mean_size": 200.0, "mean_absolute_difference_in_changes_between_members_as_percent_of_their_mean_size": 106.7}, "RPBE against r²SCAN+rVV10": {"on_each_member's_sign": {"agree": 1, "disagree": 0, "too_close_to_tell": 1}, "on_each_pair's_order": {"agree": 0, "disagree": 0, "too_close_to_tell": 1}, "mean_difference": 0.535, "mean_absolute_difference_as_percent_of_the_mean_size": 713.3, "mean_absolute_difference_in_changes_between_members_as_percent_of_their_mean_size": 113.3}}}, {"quantity": "the adsorption energy, in eV", "methods_and_checks": [{"for": ["at the two atoms of the upper terrace's last dimer (bare Si and bare Si)"], "about": "Plane-wave PAW DFT on slabs in the DFT code, with no zero-point terms. A learned potential proposed the structures, r²SCAN+rVV10 converged them, and any other method is a single point on those. This sort of step missed our check against measurements. Against 3 measured activation energies of hydrides' and HCl's sticking on Si(001) and Ge(001), with zero-point terms added and the lowest of our mechanisms for each, r²SCAN+rVV10 was off by 0.33 eV on average (98% of their mean size), and too low in each. On the same structures the error was 0.26 eV (77%) in HSE06-D3(BJ), 0.21 eV (62%) in rev-vdW-DF2, 0.19 eV (57%) in RPBE. An apparent activation energy of sticking is only a rough measure of the saddle's energy from the gas. RPBE has no dispersion term, so can put a state that dispersion binds, as it does a large adsorbed molecule, far too high. The methods' agreement is therefore also counted without it. A value “on a cluster” is a hybrid's on the slab, corrected to the named method on a cluster that is cut from it, and so isn't independent of that hybrid's."}, {"for": ["at two neighbouring rebonded atoms at a step's foot (bare Si and bare Si)"], "about": "Plane-wave PAW DFT on slabs in the DFT code, with no zero-point terms. A learned potential proposed the structures, r²SCAN+rVV10 converged them, and any other method is a single point on those. This sort of step missed our check against measurements. Against 3 measured activation energies of hydrides' and HCl's sticking on Si(001) and Ge(001), with zero-point terms added and the lowest of our mechanisms for each, r²SCAN+rVV10 was off by 0.33 eV on average (98% of their mean size), and too low in each. On the same structures the error was 0.26 eV (77%) in HSE06-D3(BJ), 0.21 eV (62%) in rev-vdW-DF2, 0.19 eV (57%) in RPBE. An apparent activation energy of sticking is only a rough measure of the saddle's energy from the gas. RPBE has no dispersion term, so can put a state that dispersion binds, as it does a large adsorbed molecule, far too high. The methods' agreement is therefore also counted without it."}], "members": [{"member": "at the two atoms of the upper terrace's last dimer (bare Si and bare Si)", "note": "Its own record lists a doubt.", "r²SCAN+rVV10": -0.38, "HSE06-D3(BJ)": -0.54, "rev-vdW-DF2": -0.39, "RPBE": 0.09, "ωB97M-V on a cluster": -0.49}, {"member": "at two neighbouring rebonded atoms at a step's foot (bare Si and bare Si)", "note": "Its own record lists a doubt.", "r²SCAN+rVV10": -0.42, "HSE06-D3(BJ)": -0.63, "rev-vdW-DF2": -0.64, "RPBE": 0.07}], "agreement": {"margin": 0.03, "all methods but RPBE and ωB97M-V on a cluster": {"on_each_member's_sign": {"agree": 2, "disagree": 0}, "on_each_pair's_order": {"agree": 1, "disagree": 0}}, "all methods": {"on_each_member's_sign": {"agree": 0, "disagree": 2}, "on_each_pair's_order": {"agree": 0, "disagree": 0, "too_close_to_tell": 1}}, "HSE06-D3(BJ) against r²SCAN+rVV10": {"on_each_member's_sign": {"agree": 2, "disagree": 0}, "on_each_pair's_order": {"agree": 1, "disagree": 0}, "mean_difference": -0.185, "mean_absolute_difference_as_percent_of_the_mean_size": 46.3, "mean_absolute_difference_in_changes_between_members_as_percent_of_their_mean_size": 125.0}, "rev-vdW-DF2 against r²SCAN+rVV10": {"on_each_member's_sign": {"agree": 2, "disagree": 0}, "on_each_pair's_order": {"agree": 1, "disagree": 0}, "mean_difference": -0.115, "mean_absolute_difference_as_percent_of_the_mean_size": 28.8, "mean_absolute_difference_in_changes_between_members_as_percent_of_their_mean_size": 525.0}, "RPBE against r²SCAN+rVV10": {"on_each_member's_sign": {"agree": 0, "disagree": 2}, "on_each_pair's_order": {"agree": 0, "disagree": 0, "too_close_to_tell": 1}, "mean_difference": 0.48, "mean_absolute_difference_as_percent_of_the_mean_size": 120.0, "mean_absolute_difference_in_changes_between_members_as_percent_of_their_mean_size": 50.0}}}, {"quantity": "the reaction energy, in eV", "methods_and_checks": [{"for": ["at the two atoms of the upper terrace's last dimer (bare Si and bare Si)"], "about": "Plane-wave PAW DFT on slabs in the DFT code, with no zero-point terms. A learned potential proposed the structures, r²SCAN+rVV10 converged them, and any other method is a single point on those. This sort of step missed our check against measurements. Against 3 measured activation energies of hydrides' and HCl's sticking on Si(001) and Ge(001), with zero-point terms added and the lowest of our mechanisms for each, r²SCAN+rVV10 was off by 0.33 eV on average (98% of their mean size), and too low in each. On the same structures the error was 0.26 eV (77%) in HSE06-D3(BJ), 0.21 eV (62%) in rev-vdW-DF2, 0.19 eV (57%) in RPBE. An apparent activation energy of sticking is only a rough measure of the saddle's energy from the gas. RPBE has no dispersion term, so can put a state that dispersion binds, as it does a large adsorbed molecule, far too high. The methods' agreement is therefore also counted without it. A value “on a cluster” is a hybrid's on the slab, corrected to the named method on a cluster that is cut from it, and so isn't independent of that hybrid's."}, {"for": ["at two neighbouring rebonded atoms at a step's foot (bare Si and bare Si)"], "about": "Plane-wave PAW DFT on slabs in the DFT code, with no zero-point terms. A learned potential proposed the structures, r²SCAN+rVV10 converged them, and any other method is a single point on those. This sort of step missed our check against measurements. Against 3 measured activation energies of hydrides' and HCl's sticking on Si(001) and Ge(001), with zero-point terms added and the lowest of our mechanisms for each, r²SCAN+rVV10 was off by 0.33 eV on average (98% of their mean size), and too low in each. On the same structures the error was 0.26 eV (77%) in HSE06-D3(BJ), 0.21 eV (62%) in rev-vdW-DF2, 0.19 eV (57%) in RPBE. An apparent activation energy of sticking is only a rough measure of the saddle's energy from the gas. RPBE has no dispersion term, so can put a state that dispersion binds, as it does a large adsorbed molecule, far too high. The methods' agreement is therefore also counted without it."}], "members": [{"member": "at the two atoms of the upper terrace's last dimer (bare Si and bare Si)", "note": "Its own record lists a doubt.", "r²SCAN+rVV10": -2.52, "HSE06-D3(BJ)": -2.72, "rev-vdW-DF2": -2.35, "RPBE": -1.86}, {"member": "at two neighbouring rebonded atoms at a step's foot (bare Si and bare Si)", "note": "Its own record lists a doubt.", "r²SCAN+rVV10": -2.73, "HSE06-D3(BJ)": -2.97, "rev-vdW-DF2": -2.72, "RPBE": -2.09}], "agreement": {"margin": 0.03, "all methods but RPBE": {"on_each_member's_sign": {"agree": 2, "disagree": 0}, "on_each_pair's_order": {"agree": 1, "disagree": 0}}, "all methods": {"on_each_member's_sign": {"agree": 2, "disagree": 0}, "on_each_pair's_order": {"agree": 1, "disagree": 0}}, "HSE06-D3(BJ) against r²SCAN+rVV10": {"on_each_member's_sign": {"agree": 2, "disagree": 0}, "on_each_pair's_order": {"agree": 1, "disagree": 0}, "mean_difference": -0.22, "mean_absolute_difference_as_percent_of_the_mean_size": 8.4, "mean_absolute_difference_in_changes_between_members_as_percent_of_their_mean_size": 19.0}, "rev-vdW-DF2 against r²SCAN+rVV10": {"on_each_member's_sign": {"agree": 2, "disagree": 0}, "on_each_pair's_order": {"agree": 1, "disagree": 0}, "mean_difference": 0.09, "mean_absolute_difference_as_percent_of_the_mean_size": 3.4, "mean_absolute_difference_in_changes_between_members_as_percent_of_their_mean_size": 76.2}, "RPBE against r²SCAN+rVV10": {"on_each_member's_sign": {"agree": 2, "disagree": 0}, "on_each_pair's_order": {"agree": 1, "disagree": 0}, "mean_difference": 0.65, "mean_absolute_difference_as_percent_of_the_mean_size": 24.8, "mean_absolute_difference_in_changes_between_members_as_percent_of_their_mean_size": 9.5}}}]}